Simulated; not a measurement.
{"formula": "Y2Te4SO14", "space_group": "P-1", "property": "relaxed structure and formation energy", "method": {"name": "r²SCAN", "program": "our DFT code", "known_error": "On oxides and halides in our tests, it missed measured formation enthalpies by 0.07 eV per atom and volumes by 1% on average. Its competing phases and elements may have used any of our builds. Put on one zero, their energies agreed within 0.13 meV per atom in nine of ten, but about one magnetic run in fifty ended in another state."}, "notes": ["A learned potential took the relaxation's first steps, and DFT finished it. No distortion of lower symmetry was looked for, except any that an order of spins or orbitals brings, so the crystal may be unstable against one.", "The values with spin–orbit coupling rest on a further run, with no atom moved. All the others leave it out. In our tests on six compounds, our DFT code and VASP differed by 0.01 eV per atom on average in the coupling's effect on the formation energy.", "The hull is built from a list of measured and predicted phases of these elements, in the same method. Most of those were relaxed by a learned potential and then loosely by DFT, which in a few left the potential's cell as it was.", "In our tests the cohesive energies of 22 transition metals missed by 0.4 eV per atom on average, and a compound carries its elements' errors in proportion.", "A label such as Y1 counts that element's sites, in the structure's order.", "Our list of phases has no other structure of this formula, so none was compared.", "The gap in r²SCAN is typically 20 to 30% too narrow, by our tests."], "structure": {"cell": {"a": 6.834, "b": 9.37, "c": 9.928, "alpha": 90.16, "beta": 72.75, "gamma": 88.7}, "sites": [["Y", "2i", 0.1302, 0.1963, 0.4204], ["Y", "2i", 0.2535, 0.9787, 0.7196], ["Te", "2i", 0.1251, 0.2525, 0.0432], ["Te", "2i", 0.265, 0.897, 0.2145], ["Te", "2i", 0.4274, 0.6364, 0.8576], ["Te", "2i", 0.4435, 0.6958, 0.4586], ["S", "2i", 0.0195, 0.4534, 0.7155], ["O", "2i", 0.0224, 0.9242, 0.3673], ["O", "2i", 0.0256, 0.3797, 0.5827], ["O", "2i", 0.084, 0.4041, 0.2814], ["O", "2i", 0.0842, 0.1225, 0.1941], ["O", "2i", 0.0936, 0.6276, 0.1603], ["O", "2i", 0.1786, 0.114, 0.9047], ["O", "2i", 0.2216, 0.8098, 0.563], ["O", "2i", 0.2262, 0.7815, 0.8811], ["O", "2i", 0.233, 0.4756, 0.7182], ["O", "2i", 0.359, 0.1643, 0.562], ["O", "2i", 0.3942, 0.7342, 0.2794], ["O", "2i", 0.4049, 0.0278, 0.2927], ["O", "2i", 0.4224, 0.2544, 0.0443], ["O", "2i", 0.4382, 0.3177, 0.329]], "relaxed_in": "r²SCAN", "before_relaxation": {"source": "a calculated one from the Open Quantum Materials Database", "space_group": "P-1", "cell": {"a": 6.805, "b": 9.232, "c": 9.836, "alpha": 89.81, "beta": 72.4, "gamma": 88.19}, "sites": [["Y", "2i", 0.1332, 0.1937, 0.4175], ["Y", "2i", 0.2579, 0.9745, 0.7166], ["Te", "2i", 0.1207, 0.2577, 0.0386], ["Te", "2i", 0.2648, 0.8949, 0.2071], ["Te", "2i", 0.4279, 0.6266, 0.8622], ["Te", "2i", 0.4465, 0.6888, 0.4567], ["S", "2i", 0.0188, 0.4522, 0.72], ["O", "2i", 0.0215, 0.9243, 0.3674], ["O", "2i", 0.0282, 0.3818, 0.5841], ["O", "2i", 0.0847, 0.4016, 0.2743], ["O", "2i", 0.0864, 0.1204, 0.1901], ["O", "2i", 0.0986, 0.6306, 0.154], ["O", "2i", 0.1749, 0.1151, 0.8994], ["O", "2i", 0.2166, 0.8024, 0.5636], ["O", "2i", 0.2224, 0.7771, 0.8859], ["O", "2i", 0.2339, 0.4711, 0.7259], ["O", "2i", 0.3636, 0.1622, 0.5584], ["O", "2i", 0.3982, 0.726, 0.2738], ["O", "2i", 0.4064, 0.0278, 0.287], ["O", "2i", 0.4265, 0.2587, 0.0376], ["O", "2i", 0.4379, 0.3255, 0.329]]}}, "values": {"formation_energy_eV_per_atom": -1.918, "energy_above_hull_meV_per_atom": 0, "cohesive_energy_eV_per_atom": 4.78, "band_gap_eV": 4.01, "gap_is_direct": false, "least_direct_gap_eV": 4.03, "density_g_per_cm3": 5.17, "volume_Å3_per_atom": 14.45, "magnetic_order": "none", "formation_energy_with_spin_orbit_eV_per_atom": -1.907, "band_gap_with_spin_orbit_eV": 3.97, "least_direct_gap_with_spin_orbit_eV": 3.97, "dimensions_of_bonding": 3, "is_polar": false, "nearest_neighbours_Å": {"S–O": 1.47, "Te–O": 1.84, "Y–O": 2.16}, "neighbours": {"Y1": "9 O (8 at 2.30 to 2.46 and 1 at 2.76 Å)", "Y2": "7 O at 2.16 to 2.45 Å [distorted YO₇ pentagonal bipyramid]", "Te1, Te2 and Te4": "4 O (3 at 1.84 to 2.04 and 1 at 2.32 to 2.47 Å)", "Te3": "3 O (1 at 1.86, 1 at 1.87 and 1 at 1.92 Å) [TeO₃ trigonal pyramid]", "S": "4 O (1 at 1.47, 1 at 1.48 and 2 at 1.49 Å)", "O1": "1 Te at 1.90 Å and 3 Y (1 at 2.36, 1 at 2.45 and 1 at 2.76 Å)", "O2 and O3": "1 S at 1.48 to 1.49 Å and 1 Y at 2.30 to 2.46 Å", "O4": "2 Te at 1.89 and 2.46 Å and 2 Y at 2.43 and 2.46 Å", "O5 and O9": "1 S at 1.47 to 1.49 Å", "O6": "1 Te at 1.84 Å and 1 Y at 2.16 Å", "O7, O10 and O12": "1 Te at 1.87 Å and 2 Y at 2.28 to 2.46 Å", "O8 and O14": "2 Te (1 at 1.86 to 1.87 and 1 at 2.32 to 2.47 Å) and 1 Y at 2.35 to 2.42 Å", "O11 and O13": "2 Te at 1.92 to 2.04 Å (132 to 135° apart)"}, "shortest_distances_of_other_pairs_Å": {"Y–Y": 3.72}, "lowest_mixture_of_other_formulas": [{"formula": "Y2Te5O13", "space_group": "P-1", "share_of_atoms": 0.476, "formation_energy_eV_per_atom": -1.857, "structure_is_from": "the Materials Project"}, {"formula": "Y4(Te4O10)(SO4)4", "space_group": "P-1", "share_of_atoms": 0.452, "formation_energy_eV_per_atom": -2.102, "structure_is_by_analogy": true}, {"formula": "TeO2", "space_group": "P4_32_12", "share_of_atoms": 0.071, "formation_energy_eV_per_atom": -1.056, "structure_is_from": "the Materials Project"}], "energy_above_that_mixture_meV_per_atom": -7}, "notes_on_the_results": {"notes": ["Through its 9 O, Y1 shares faces with 1 Y and 1 Te, edges with 2 Y and 1 Te, and corners with 1 Y, 4 Te and 2 S. Through its 7 O, Y2 shares a face with 1 Y, edges with 1 Y and 2 Te, and corners with 1 Y and 5 Te. Through its 3 to 4 O, each Te shares a face with 0 to 1 Y, an edge with 0 to 1 Y, and corners with 2 to 3 Y and 2 to 3 Te (Te–O–Te 125 to 135°). Through its 4 O, S shares corners with 2 Y.", "The formation energy is relative to hcp Y (ferromagnetic in r²SCAN, unlike the real metal; the moments lower that metal by about 40 meV per Y atom), trigonal Te, orthorhombic S₈ and O₂ molecules.", "The relaxed crystal is itself among the listed phases, one from OQMD.", "No moments survive from a start with parallel spins.", "The band gap is indirect, from a point near k = (−0.07, 0.33, 0.4) to a point near k = (−0.38, 0.19, 0.27). At their nearest, the two edges' k-points lie 0.29 Å⁻¹ apart. The least direct gap lies at a point near k = (−0.41, 0.24, 0.32). Here k is in the reciprocal axes of the conventional cell."]}, "run_times": {"relaxation_and_ground_state": ["The learned potential PET-MAD, first guess at the structure, which DFT may not use (42 atoms): 27 s on 4 vCPUs (AMD EPYC).", "Our DFT code, r²SCAN single point, 3 runs (42 atoms): from 9 s (12 k-points) to 19 s (20 k-points, spin-polarised) on 16 vCPUs (AMD EPYC), summing to 46 s.", "Our DFT code, r²SCAN relaxation (42 atoms, 20 k-points, 9 steps): 26 s on 16 vCPUs (AMD EPYC).", "Our DFT code, r²SCAN single point with band energies, 3 runs (42 atoms, 20 k-points): from 32 s (bands at 60 k-points) to 47 s (bands at 96 k-points) on 16 vCPUs (AMD EPYC), summing to 1.9 min.", "Our DFT code, r²SCAN+SOC single point with band energies (42 atoms, 12 k-points, bands at 13 k-points): 43 s on 16 vCPUs (AMD EPYC).", "Together these used 62 vCPU-minutes."]}}